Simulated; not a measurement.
{"formula": "RhSbSe4", "space_group": "C2/m", "property": "lattice thermal conductivity", "of": {"temperature_K": 600}, "method": {"name": "the phonons' Boltzmann equation with three-phonon, four-phonon and isotope scattering, and wave-like tunnelling between branches, on forces from r²SCAN+rVV10", "program": "The DFT code, phono3py 4.13 and FourPhonon 1.3, with our own scripts for the force constants", "known_error": "In our test of r²SCAN+rVV10 near 300 K on 14 crystals of layers or chains, and none of molecules, it was typically a factor of 1.4 from the measured value, and mostly too high."}, "notes": ["The crystal is taken as perfectly ordered, and any mixing of its elements on one kind of site, as in a solid solution, would usually lower the conductivity, and greatly if their masses differ widely.", "The conductivity is a mean over directions, for the perfect lattice as it is at 0 K, whether or not that survives to this temperature.", "The force constants were fitted to the forces in 244 randomly displaced supercells, with Born charges found by perturbation theory with r²SCAN.", "Across weak bonds the value is the least sure: in three layered crystals, other random supercells moved it by 11 to 24%, and the ratio of the best direction to the worst by up to 37%.", "The strongest bonds set the cubic forces' share, which says little of a loosely held atom.", "The carriers' medians are weighted by the heat that each mode carries, and that of the free path needn't be the product of the other two. These medians follow whichever modes still carry the heat, so more scattering can raise them.", "The carriers' speed along a direction is only its part that way, and the figures that name no direction are of the mean.", "Branches are counted from the lowest at each wavevector.", "The phonons' mesh has 2,090 wavevectors, and a listed mode's share of the heat is that of all its equivalent wavevectors together. The modes nearest Γ also stand for the longer waves that the mesh misses, so their shares, and those of the lowest frequencies, depend on the mesh.", "Tunnelling between branches is in the conductivity, and is left out of the shares of the heat and of the medians.", "The grains' walls are taken to scatter every phonon. The values by axis within one grain include tunnelling.", "An element's sites are numbered in the order in which the structure lists them.", "Wavevectors q are in the reciprocal axes of the conventional cell.", "The values leave out spin–orbit coupling."], "caution": "The crystal's structure or ground state is in some doubt; see the notes after the results.", "structure": {"cell": {"a": 11.935, "b": 3.738, "c": 6.463, "beta": 100.68}, "sites": [["Rh", "2a", 0, 0, 0], ["Sb", "2d", 0, 0.5, 0.5], ["Se", "4i", 0.1279, 0, 0.3518], ["Se", "4i", 0.3839, 0, 0.1098]], "relaxed_in": "r²SCAN+rVV10", "starting_structure": "a calculated one from the Alexandria database"}, "values": {"conductivity_W_per_m_K": 7.5, "conductivity_by_axis_W_per_m_K": {"a": 1.2, "b": 12, "c": 10}, "principal_conductivities_W_per_m_K": [0.92, 10, 12], "isotopically_pure_conductivity_W_per_m_K": 7.6, "conductivity_in_100_nm_grains_W_per_m_K": 4.9, "conductivity_by_axis_within_one_100_nm_grain_W_per_m_K": {"a": 0.74, "b": 7.7, "c": 6.6}, "frequency_below_which_heat_is_carried_in_100_nm_grains_cm-1": {"50%": 68, "90%": 120}, "percent_of_heat_by_the_lowest_three_branches_in_100_nm_grains": 67, "lattice_thermal_diffusivity_mm2_per_s": 4.3, "isochoric_heat_capacity_MJ_per_m3_K": 1.73, "heat_carriers": {"median_free_path_nm": 37, "median_speed_km_per_s": 2.6, "median_lifetime_ps": 13, "percent_of_heat_capacity_that_carries_half_the_heat": 2.7}, "heat_carriers_along_the_best_direction": {"median_speed_km_per_s": 2.1, "median_lifetime_ps": 11, "percent_of_heat_capacity_that_carries_half_the_heat": 1.9}, "heat_carriers_along_the_worst_direction": {"median_speed_km_per_s": 1.2, "median_lifetime_ps": 40, "percent_of_heat_capacity_that_carries_half_the_heat": 0.16}, "frequency_below_which_heat_is_carried_cm-1": {"50%": 55, "90%": 113}, "percent_of_heat_by_frequency_cm-1": {"0 to 20": 8, "20 to 40": 25, "40 to 60": 21, "60 to 80": 17, "80 to 100": 13, "100 to 120": 10, "120 to 140": 4, "over 140": 3}, "percent_of_heat_by_branch": {"1": 12, "2": 28, "3": 35, "4": 12, "5": 8, "6": 3, "7 to 18": 3}, "modes_that_carry_the_most_heat": [{"branch": 3, "at": "q = (0, 1/19, 0)", "equivalent_wavevectors": 2, "frequency_cm-1": 21, "speed_km_per_s": 4.5, "lifetime_ps": 130, "percent_of_heat": 1.8}, {"branch": 3, "at": "q = (1/5, 1/19, 0)", "equivalent_wavevectors": 4, "frequency_cm-1": 23, "speed_km_per_s": 4.2, "lifetime_ps": 73, "percent_of_heat": 1.7}, {"branch": 3, "at": "q = (0, 0, 1/11)", "equivalent_wavevectors": 2, "frequency_cm-1": 23, "speed_km_per_s": 4.8, "lifetime_ps": 85, "percent_of_heat": 1.4}, {"branch": 3, "at": "q = (0, 1/19, 1/11)", "equivalent_wavevectors": 4, "frequency_cm-1": 32, "speed_km_per_s": 4.7, "lifetime_ps": 42, "percent_of_heat": 1.1}, {"branch": 3, "at": "q = (1/5, 0, −1/11)", "equivalent_wavevectors": 2, "frequency_cm-1": 24, "speed_km_per_s": 4.5, "lifetime_ps": 66, "percent_of_heat": 1.0}, {"branch": 3, "at": "q = (1/5, 1/19, −1/11)", "equivalent_wavevectors": 4, "frequency_cm-1": 32, "speed_km_per_s": 4.5, "lifetime_ps": 39, "percent_of_heat": 1.0}, {"branch": 2, "at": "q = (0, 1/19, 1/11)", "equivalent_wavevectors": 4, "frequency_cm-1": 19, "speed_km_per_s": 2.8, "lifetime_ps": 100, "percent_of_heat": 1.0}, {"branch": 2, "at": "q = (0, 1/19, 0)", "equivalent_wavevectors": 2, "frequency_cm-1": 14, "speed_km_per_s": 2.9, "lifetime_ps": 140, "percent_of_heat": 0.8}], "heat_capacity_weighted_anharmonic_linewidth_percent_of_frequency": 1.2, "cubic_forces_at_classical_thermal_displacements_percent_of_harmonic": 21, "four_phonon_percent_of_heat_carrying_phonons_scattering": 9, "tunnelling_percent_of_conductivity": 1}, "ground_state": {"method": "r²SCAN+rVV10", "program": "dft", "energy_above_hull_meV_per_atom": 0, "magnetic_order": "none"}, "notes_on_the_results": {"notes": ["The direction of the lowest principal value lies along the normal to b and c.", "The conductivity would be 12% higher without four-phonon scattering, and 8% lower in the relaxation-time approximation.", "Our own correction for the longest sound waves, which phono3py's mesh samples poorly, gives 6% of the conductivity.", "By the fitted force constants, the lowest optical mode at Γ is 93 cm⁻¹, moving the atoms mostly along b, with 47% of its kinetic energy on Se (36% on Se2 and 11% on Se1), 40% on Sb and 12% on Rh; and the lowest mode of the waves that double the cell, at the zone-boundary point q = (1, 0, 0), is 23 cm⁻¹, moving the atoms mostly along b, with 57% of its kinetic energy on Se (29% on Se2 and 28% on Se1), 23% on Sb and 20% on Rh. Under 40 cm⁻¹ the fit can be off by tens of cm⁻¹, and can hide a weak instability. A mode can be low because its atoms are heavy, so these shares needn't show which atom is held most loosely.", "A separate calculation of its harmonic spectrum, by frozen waves, found no imaginary mode at its own wavevectors.", "The remaining notes are on the crystal's structure and ground state.", "In r²SCAN+rVV10, a gap as narrow as this crystal's is often half the real one, or less."]}, "run_times": {"this_property": ["Drawing of randomly displaced supercells: 2 s on 4 vCPUs (AMD EPYC).", "r²SCAN+rVV10 single point, 248 runs: from 7 s (18 atoms, 36 k-points) to 42 s (30 atoms, 72 k-points) on 16 vCPUs, summing to 66 min.", "r²SCAN DFPT permittivity and Born charges with their ground state (6 atoms, 288 k-points, further k-points of its own for the field's response): 47 s on 16 vCPUs (AMD EPYC).", "phono3py and FourPhonon, phonon Boltzmann transport with three-phonon scattering and randomly sampled four-phonon processes, after a fit of force constants to given forces (6 atoms, 2,090 three-phonon q-points): 4.7 min on 16 vCPUs (AMD EPYC).", "Together these used 19 vCPU-hours."]}}